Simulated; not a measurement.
{"formula": "Cd3SeS2", "space_group": "Fdd2", "property": "large polarons", "method": {"name": "r²SCAN+rVV10, by Fröhlich's model and Feynman's solution of it, from the band masses, the Born charges and the vibrations at Γ, with the response to a field in r²SCAN", "program": "dft", "known_error": "In our tests on six simple semiconductors and halides, the electrons' coupling lay within 20% of the value that follows from measurements in five (listed by Devreese, arXiv:cond-mat/0004497) and was half of it in CuCl (whose measured phonon we took from memory), and holes, edges of d or f bands and compounds of Pb, Bi or Po weren't tested."}, "notes": ["Spin–orbit coupling is left out. Where an edge is made of the levels of Se, other than s levels, it can change that carrier's mass severalfold, and the other values change with the mass.", "Masses are in electron masses, at the polar phonons' energy from each band edge, and α is the Fröhlich coupling. The model leaves out short-range forces, which can trap a carrier whatever its α.", "The remaining notes are on the crystal's structure and ground state.", "The gap in r²SCAN+rVV10 is typically 20 to 30% too narrow, by our tests."], "caution": "Some of these results are doubtful; see the notes after them.", "values": {"electron_frohlich_coupling": 0.47, "electron_polaron_binding_meV": 15, "electron_polaron_mass_m_e": 0.14, "hole_frohlich_coupling": 1.19, "hole_polaron_binding_meV": 40, "hole_polaron_mass_m_e": 1.1, "mean_longitudinal_polar_phonon_meV": 33}, "structure": {"cell": {"a": 8.391, "b": 25.18, "c": 11.857}, "sites": [["Cd", "16b", 0.0003, 0.2462, 0], ["Cd", "16b", 0.007, 0.0815, 0.5045], ["Cd", "16b", 0.0073, 0.4174, 0.5066], ["Se", "16b", 0.0007, 0.3317, 0.1283], ["S", "8a", 0, 0, 0.1292], ["S", "8a", 0, 0, 0.6293], ["S", "16b", 0.0004, 0.1656, 0.1284]], "relaxed_in": "r²SCAN+rVV10", "starting_structure": "a calculated one from the Alexandria database"}, "ground_state": {"method": "r²SCAN+rVV10", "program": "dft", "energy_above_hull_meV_per_atom": 5, "magnetic_order": "none"}, "notes_on_the_results": {"notes": ["ε∞ is 5.83 and ε₀ is 9.27, and 1/ε∞ − 1/ε₀, as a mean over directions, is 0.0637. The longitudinal polar modes that screen most lie between 24 and 37 meV.", "Electrons, at Γ: the conductivity mass is 0.13, and α uses ⟨√m⟩² = 0.13. Summed over the polar modes, α is 0.47, and with a mean phonon of 33 meV the length √(ħ/2mω) is 29.9 Å. The polaron is bound by 15.5 meV, and its mass is 0.14.", "Holes, at Γ: the conductivity mass is 0.89, and α uses ⟨√m⟩² = 0.83, over 3 bands. Summed over the polar modes, α is 1.19, and with a mean phonon of 33 meV the length √(ħ/2mω) is 11.8 Å. The polaron is bound by 39.6 meV, and its mass is 1.1. By direction and band, the masses run from about 0.12 to 2.2 or more, so one mass stands for them only roughly. The band is no ellipsoid, and by a rough estimate its warping could change the polaron's mass by a tenth to a fifth.", "Each band within 0.12 eV of an edge is calculated out to 0.4 Å⁻¹ from it, and interpolated smoothly between the calculated directions. The conductivity mass is from the carriers' mean squared speed in those bands, by Boltzmann's weights. Their kT is set to two fifths of the phonons' energy, so that a parabolic band's current would be carried at that energy.", "For the coupling and the range of masses, a band is taken as a parabola in each direction, which understates α and the polaron's mass where it flattens further out. Where it doesn't reach the phonons' energy, the parabola is fitted where it comes nearest to that, and is rough. In the coupling, a split-off band counts by its Boltzmann factor at 300 K, or is left out if it's over 0.04 eV away and flat in some direction. A polaron's mass is the conductivity mass times the factor that Feynman's whole solution gives for the ellipsoid that best fits its band.", "With so narrow a calculated gap, ε∞ and a light band's mass can be far off, and the polarons' values with them."]}, "run_times": {"this_property": ["r²SCAN+rVV10 finite-difference Γ-point phonons with their ground state (24 atoms, 48 k-points): 8.5 min on 16 vCPUs (AMD EPYC).", "r²SCAN DFPT permittivity and Born charges with their ground state (24 atoms, 48 k-points, 160-point k-mesh for the density and further k-points of its own for the field's response): 4.7 min on 16 vCPUs (AMD EPYC).", "r²SCAN+rVV10 single point with band energies (24 atoms, 25 k-points, bands at 56 k-points): 36 s on 16 vCPUs (AMD EPYC).", "Together these used 3.7 vCPU-hours."]}}